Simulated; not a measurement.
{"formula": "Rb3Sr2USe6", "space_group": "C2/m", "property": "orbital make-up of the electronic states", "method": {"name": "r²SCAN+rVV10, with Löwdin's projections of the states", "program": "our DFT code", "known_error": "In our tests on 61 crystals, our DFT code and VASP agreed within 0.05 eV on a centre and 1 point on a share nine times in ten, but another choice of orbitals often changes a share by 10 to 60% of itself, and typically moves a centre by 0.1 eV, or by 0.3 for an early metal's d and 0.7 for a metal's p."}, "notes": ["Our DFT code projects the states on free atoms' orbitals, made orthogonal by Löwdin's method, and our own script averages over energy, so counts and shares are approximate.", "A shell's centre is the mean energy of the middle 80% of its filled states, over all its element's atoms, and its marks are the means around their 10% and 90% points. Its count includes its share of the bonds, so a formally empty shell has one too.", "Energies are from the valence-band top, and states are counted down to −12 eV, or −17 for Rb 4p, U 6d and Se 4p. A shell may have gaps between its marks, so its centre is a mean and needn't be a level. Weight in a distant band can pull a mark far out, and the centre too.", "In reality the 5f states of U are much changed by spin–orbit coupling and by correlation, which are left out, so their figures are only a rough guide.", "The shares of the highest filled and the lowest empty state are means over any states that are degenerate with them. Those within 0.3 eV can differ, since a flatter band nearby can outweigh that state.", "The rest of the states lies in shells that aren't named, such as most elements' outer s, or in no orbital, as between the atoms. Most metals' empty p shells aren't projected on, so their neighbours' counts and shares take in part of that weight.", "The empty d shell of Sr is projected on for the shares, and not for the counts.", "The d shells of Sr and U are wide enough to take in part of the neighbours' states, so their weight in the filled states can be too high.", "These states are calculated without spin–orbit coupling, which would split Rb 4p and Se 4p.", "The remaining notes are on the crystal's structure and ground state.", "A partly filled 5f shell has several states in r²SCAN, and a calculation can end in one that is up to 0.1 eV per atom above the lowest, with another gap and another ranking of the magnetic orders.", "The ground state's moments on uranium are the spins alone, without the orbital moments that spin–orbit coupling brings. The real moments on uranium, and their order, may be quite different, or they may vanish.", "r²SCAN puts the filled 5f levels of uranium too high and the empty ones too low, so the real gap may be much wider than r²SCAN's.", "With spin–orbit coupling a gap in r²SCAN+rVV10 is usually too narrow, so it needn't be nearer the real one than the gap without.", "r²SCAN+rVV10 can choose the wrong magnetic order, or give one to a crystal that really has none."], "caution": "The crystal's structure or ground state is in some doubt; see the notes after the results.", "values": {"filled_shells": {"Rb 4p": {"electrons_per_atom": 6.0, "centre_eV": -10.35, "lower_mark_eV": -10.8, "upper_mark_eV": -10.1}, "U 6d": {"electrons_per_atom": 2.6, "centre_eV": null, "lower_mark_eV": null, "upper_mark_eV": -1.5}, "U 5f": {"electrons_per_atom": 2.8, "centre_eV": -0.53, "lower_mark_eV": -1.2, "upper_mark_eV": 0.0}, "Se 4p": {"electrons_per_atom": 5.0, "centre_eV": -1.23, "lower_mark_eV": -2.2, "upper_mark_eV": -0.5}}, "shares_within_0.3_eV_of_the_valence_band_top_percent": {"U 5f": 52, "Se 4p": 45, "Sr 4d": 1, "the rest": 2}, "shares_within_0.3_eV_of_the_conduction_band_bottom_percent": {"U 5f": 67, "Se 4p": 24, "Sr 4d": 3, "the rest": 5}, "shares_of_the_highest_filled_state_percent": {"U 5f": 99}, "shares_of_the_lowest_empty_state_percent": {"U 5f": 73, "Se 4p": 16, "Sr 4d": 5, "the rest": 6}}, "structure": {"cell": {"a": 7.615, "b": 13.169, "c": 8.246, "beta": 107.94}, "sites": [["Rb", "2a", 0, 0, 0], ["Rb", "4g", 0, 0.3257, 0], ["Sr", "4h", 0, 0.1659, 0.5], ["U", "2d", 0, 0.5, 0.5], ["Se", "4i", 0.2683, 0, 0.704], ["Se", "8j", 0.2181, 0.349, 0.7016]], "relaxed_in": "r²SCAN+rVV10", "starting_structure": "a calculated one from the Alexandria database"}, "ground_state": {"method": "r²SCAN+rVV10", "program": "our DFT code", "energy_above_hull_meV_per_atom": 0, "magnetic_order": "antiferromagnetic"}, "notes_on_the_results": {"notes": ["Part of U 6d lies far down, among the s bands, which pull its lower mark down to −11.5 eV, and can pull its centre too, which comes out at −3.33 eV, so neither is given as a value.", "The highest energy at which Rb 4p holds most of the states is −9.91 eV, and the next band begins 7.20 eV above that.", "The remaining notes are on the crystal's structure and ground state.", "The spins lie 7.6 Å or more apart and hardly couple, so they would be paramagnetic at all but the lowest temperatures.", "The ground state's band edges weren't searched for again with spin–orbit coupling, so its gap with that may be too wide."]}, "run_times": {"this_property": ["Our DFT code, r²SCAN+rVV10 single point with density of states, 2 runs (24 atoms, 48 k-points, 280-point k-mesh for the density of states, spin-polarised): 2.8 to 3.1 min each on 16 vCPUs (AMD EPYC).", "Of these, the runs added for the analysis of the shells (methods run: r²SCAN+rVV10) used 50 vCPU-minutes.", "Of these, the runs added for the analysis of the band edges (methods run: r²SCAN+rVV10) used 45 vCPU-minutes.", "A calculation may also rest on runs that weren't added for it."]}}